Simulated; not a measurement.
{"material": "amorphous Sc₀.₉La₀.₁O₀.₉₁N₀.₃₉ on GaN", "family": "amorphous insulators on GaN and silicon carbide", "design": {"channel": "GaN", "host": "Sc", "guest": "La", "share": 0.1, "nitrogen": 0.3}, "what": "one periodic stack of amorphous Sc₀.₉La₀.₁O₀.₉₁N₀.₃₉ and GaN(0001), with two interfaces", "formula": "Ga120La5Sc45H18N142O51", "method": "Quenched from the melt with the learned potential PET-MAD, and partly relaxed in r²SCAN with the channel's inner planes held. The barriers use this stack's line-up, HSE06 edges for the channel, and dielectric-dependent PBE0 edges for the vibrating glass. The channel is two mirrored halves, whose backs are capped with hydrogen and face each other across a gap.", "check_against_measurements": {"summary": "Barriers for holes were compared with 18 photoemission values from three groups, mostly of simple oxides on GaN. A change of insulator within one group's values was 0.63 eV off, against 1.03 eV for predicting no change, but among the metal oxides alone it was hardly better than predicting no change. Barriers for electrons failed the same check (1.6 eV off, no better than no change), and oxynitrides, the interface's own dipole and the other properties are unchecked.", "properties": {"barrier for holes": {"bar": "missed, with an error in a change of 0.63 eV, where 0.5 was allowed and predicting no change gives 1.03", "least_change_taken_as_resolved": "0.65 eV"}}, "failed": {"barrier for electrons": "an error in a change of 1.63 eV, against a bar of 0.50 and 1.60 for predicting no change"}}, "known_limit": "Against 12 measured cases on GaN and SiC, ten of this method's conduction edges were within about 0.8 eV, as often high as low. MgO's was about 3 eV too low, and that of an oxide of Al and Ti 1.5 eV too high. So a change in the barrier for electrons between insulators was no better than predicting none.", "caveats": ["By our own rule, a cell is partly crystallised if its cations' strongest Bragg peak is over half a perfect crystal's. Glassy ones have 0.15 to 0.4 of it, and some lie between.", "The hybrid's gaps of these glasses can miss those of real films by about 2 eV either way. Silica's is 9.9 eV against a measured 8.9 (Afanas'ev and Stesmans, 2000), and MgO's barriers on GaN are 2.3 eV for holes and 0.1 for electrons, against a measured 1.2 and 2.8 (Supardan and colleagues, 2019)."], "quench_ps": 13.8, "partly_crystallised": false, "strongest_bragg_peak_of_the_cations": 0.394, "barriers_ev": {"electrons": 0.819, "holes": -0.113}, "r2scan_gap_at_one_k_point_ev": 1.859, "largest_force_left_ev_angstrom": 0.049, "structure_from_learned_potential": {"lattice_angstrom": [[9.567, 5.524, 0.0], [-9.567, 5.524, 0.0], [0.0, 0.0, 46.976]], "sites_fractional": [["Ga", 0.9993, 0.5033, 0.5991], ["Ga", 0.1667, 0.8357, 0.5996], ["Ga", 0.9983, 0.0015, 0.5967], ["Ga", 0.1637, 0.3369, 0.5967], ["Ga", 0.3312, 0.6708, 0.5985], ["Ga", 0.3324, 0.1673, 0.5974], ["Ga", 0.4993, 0.5047, 0.5963], ["Ga", 0.6647, 0.8355, 0.5985], ["Ga", 0.4971, 0.0005, 0.5977], ["Ga", 0.6667, 0.3369, 0.5967], ["Ga", 0.8326, 0.6699, 0.5968], ["Ga", 0.8329, 0.1697, 0.598], ["N", 0.1645, 0.6694, 0.5839], ["N", 0.3327, 0.0022, 0.5841], ["N", 0.1666, 0.1698, 0.5843], ["N", 0.3312, 0.5023, 0.5839], ["N", 0.4991, 0.8364, 0.5838], ["N", 0.4982, 0.3353, 0.5841], ["N", 0.6649, 0.67, 0.5832], ["N", 0.8323, 0.003, 0.5841], ["N", 0.6651, 0.1677, 0.5846], ["N", 0.8325, 0.5016, 0.5834], ["N", 0.0016, 0.8371, 0.5836], ["N", 0.9975, 0.3351, 0.5839], ["Ga", 0.1663, 0.6671, 0.5426], ["Ga", 0.3329, 0.9995, 0.5423], ["Ga", 0.1667, 0.167, 0.5421], ["Ga", 0.3331, 0.5008, 0.5421], ["Ga", 0.4999, 0.8335, 0.5423], ["Ga", 0.4998, 0.3336, 0.542], ["Ga", 0.6668, 0.6675, 0.5419], ["Ga", 0.8329, 0.0001, 0.5423], ["Ga", 0.6664, 0.1664, 0.5423], ["Ga", 0.8339, 0.5004, 0.5421], ["Ga", 0.0008, 0.8337, 0.5422], ["Ga", 0.9994, 0.3339, 0.5422], ["N", 0.0, 0.5, 0.5284], ["N", 0.1667, 0.8333, 0.5284], ["N", 0.0, 0.0, 0.5284], ["N", 0.1667, 0.3333, 0.5284], ["N", 0.3333, 0.6667, 0.5284], ["N", 0.3333, 0.1667, 0.5284], ["N", 0.5, 0.5, 0.5284], ["N", 0.6667, 0.8333, 0.5284], ["N", 0.5, 0.0, 0.5284], ["N", 0.6667, 0.3333, 0.5284], ["N", 0.8333, 0.6667, 0.5284], ["N", 0.8333, 0.1667, 0.5284], ["Ga", 0.0, 0.5, 0.4867], ["Ga", 0.1667, 0.8333, 0.4867], ["Ga", 0.0, 0.0, 0.4867], ["Ga", 0.1667, 0.3333, 0.4867], ["Ga", 0.3333, 0.6667, 0.4867], ["Ga", 0.3333, 0.1667, 0.4867], ["Ga", 0.5, 0.5, 0.4867], ["Ga", 0.6667, 0.8333, 0.4867], ["Ga", 0.5, 0.0, 0.4867], ["Ga", 0.6667, 0.3333, 0.4867], ["Ga", 0.8333, 0.6667, 0.4867], ["Ga", 0.8333, 0.1667, 0.4867], ["N", 0.1667, 0.6667, 0.4731], ["N", 0.3333, 1.0, 0.4731], ["N", 0.1667, 0.1667, 0.4731], ["N", 0.3333, 0.5, 0.4731], ["N", 0.5, 0.8333, 0.4731], ["N", 0.5, 0.3333, 0.4731], ["N", 0.6667, 0.6667, 0.4731], ["N", 0.8333, 1.0, 0.4731], ["N", 0.6667, 0.1667, 0.4731], ["N", 0.8333, 0.5, 0.4731], ["N", 0.0, 0.8333, 0.4731], ["N", 1.0, 0.3333, 0.4731], ["Ga", 0.1667, 0.6667, 0.4314], ["Ga", 0.3333, 1.0, 0.4314], ["Ga", 0.1667, 0.1667, 0.4314], ["Ga", 0.3333, 0.5, 0.4314], ["Ga", 0.5, 0.8333, 0.4314], ["Ga", 0.5, 0.3333, 0.4314], ["Ga", 0.6667, 0.6667, 0.4314], ["Ga", 0.8333, 1.0, 0.4314], ["Ga", 0.6667, 0.1667, 0.4314], ["Ga", 0.8333, 0.5, 0.4314], ["Ga", 0.0, 0.8333, 0.4314], ["Ga", 1.0, 0.3333, 0.4314], ["N", 0.0, 0.5, 0.4178], ["N", 0.1667, 0.8333, 0.4178], ["N", 0.0, 0.0, 0.4178], ["N", 0.1667, 0.3333, 0.4178], ["N", 0.3333, 0.6667, 0.4178], ["N", 0.3333, 0.1667, 0.4178], ["N", 0.5, 0.5, 0.4178], ["N", 0.6667, 0.8333, 0.4178], ["N", 0.5, 0.0, 0.4178], ["N", 0.6667, 0.3333, 0.4178], ["N", 0.8333, 0.6667, 0.4178], ["N", 0.8333, 0.1667, 0.4178], ["Ga", 0.0, 0.5, 0.3761], ["Ga", 0.1667, 0.8333, 0.3761], ["Ga", 0.0, 0.0, 0.3761], ["Ga", 0.1667, 0.3333, 0.3761], ["Ga", 0.3333, 0.6667, 0.3761], ["Ga", 0.3333, 0.1667, 0.3761], ["Ga", 0.5, 0.5, 0.3761], ["Ga", 0.6667, 0.8333, 0.3761], ["Ga", 0.5, 0.0, 0.3761], ["Ga", 0.6667, 0.3333, 0.3761], ["Ga", 0.8333, 0.6667, 0.3761], ["Ga", 0.8333, 0.1667, 0.3761], ["N", 0.1667, 0.6667, 0.3625], ["N", 0.3333, 1.0, 0.3625], ["N", 0.1667, 0.1667, 0.3625], ["N", 0.3333, 0.5, 0.3625], ["N", 0.5, 0.8333, 0.3625], ["N", 0.5, 0.3333, 0.3625], ["N", 0.6667, 0.6667, 0.3625], ["N", 0.8333, 1.0, 0.3625], ["N", 0.6667, 0.1667, 0.3625], ["N", 0.8333, 0.5, 0.3625], ["N", 0.0, 0.8333, 0.3625], ["N", 1.0, 0.3333, 0.3625], ["H", 0.3333, 1.0, 0.3408], ["H", 0.1667, 0.1667, 0.3408], ["H", 0.3333, 0.5, 0.3408], ["H", 0.5, 0.8333, 0.3408], ["H", 0.6667, 0.6667, 0.3408], ["H", 0.6667, 0.1667, 0.3408], ["H", 0.8333, 0.5, 0.3408], ["H", 0.0, 0.8333, 0.3408], ["H", 1.0, 0.3333, 0.3408], ["Ga", 0.0061, 0.5, 0.9966], ["Ga", 0.1657, 0.8353, 0.9936], ["Ga", 0.9974, 0.9976, 0.9955], ["Ga", 0.1683, 0.3338, 0.0], ["Ga", 0.3381, 0.6703, 0.9966], ["Ga", 0.3377, 0.1627, 0.0022], ["Ga", 0.4958, 0.4959, 0.0005], ["Ga", 0.667, 0.8352, 0.0082], ["Ga", 0.5012, 0.9993, 0.9956], ["Ga", 0.6685, 0.3356, 0.0096], ["Ga", 0.8363, 0.6671, 0.0005], ["Ga", 0.8337, 0.1678, 0.0034], ["N", 0.1702, 0.6712, 0.0113], ["N", 0.3335, 0.9934, 0.0126], ["N", 0.1674, 0.165, 0.0121], ["N", 0.3328, 0.5005, 0.0134], ["N", 0.5006, 0.8363, 0.0137], ["N", 0.5006, 0.3344, 0.0158], ["N", 0.665, 0.6646, 0.0132], ["N", 0.8358, 0.0005, 0.0147], ["N", 0.6629, 0.1646, 0.0144], ["N", 0.839, 0.5008, 0.0142], ["N", 0.0016, 0.8362, 0.0122], ["N", 0.004, 0.3351, 0.014], ["Ga", 0.1675, 0.6686, 0.0532], ["Ga", 0.3324, 0.9968, 0.0542], ["Ga", 0.1658, 0.1662, 0.0545], ["Ga", 0.3325, 0.5007, 0.0549], ["Ga", 0.497, 0.8334, 0.0556], ["Ga", 0.498, 0.3332, 0.0572], ["Ga", 0.6666, 0.6646, 0.056], ["Ga", 0.8363, 0.0012, 0.0564], ["Ga", 0.6649, 0.1633, 0.0564], ["Ga", 0.8374, 0.5025, 0.0562], ["Ga", 0.0027, 0.8354, 0.0539], ["Ga", 0.002, 0.3356, 0.0553], ["N", 0.0, 0.5, 0.0689], ["N", 0.1667, 0.8333, 0.0689], ["N", 0.0, 0.0, 0.0689], ["N", 0.1667, 0.3333, 0.0689], ["N", 0.3333, 0.6667, 0.0689], ["N", 0.3333, 0.1667, 0.0689], ["N", 0.5, 0.5, 0.0689], ["N", 0.6667, 0.8333, 0.0689], ["N", 0.5, 0.0, 0.0689], ["N", 0.6667, 0.3333, 0.0689], ["N", 0.8333, 0.6667, 0.0689], ["N", 0.8333, 0.1667, 0.0689], ["Ga", 0.0, 0.5, 0.1106], ["Ga", 0.1667, 0.8333, 0.1106], ["Ga", 0.0, 0.0, 0.1106], ["Ga", 0.1667, 0.3333, 0.1106], ["Ga", 0.3333, 0.6667, 0.1106], ["Ga", 0.3333, 0.1667, 0.1106], ["Ga", 0.5, 0.5, 0.1106], ["Ga", 0.6667, 0.8333, 0.1106], ["Ga", 0.5, 0.0, 0.1106], ["Ga", 0.6667, 0.3333, 0.1106], ["Ga", 0.8333, 0.6667, 0.1106], ["Ga", 0.8333, 0.1667, 0.1106], ["N", 0.1667, 0.6667, 0.1242], ["N", 0.3333, 1.0, 0.1242], ["N", 0.1667, 0.1667, 0.1242], ["N", 0.3333, 0.5, 0.1242], ["N", 0.5, 0.8333, 0.1242], ["N", 0.5, 0.3333, 0.1242], ["N", 0.6667, 0.6667, 0.1242], ["N", 0.8333, 1.0, 0.1242], ["N", 0.6667, 0.1667, 0.1242], ["N", 0.8333, 0.5, 0.1242], ["N", 0.0, 0.8333, 0.1242], ["N", 1.0, 0.3333, 0.1242], ["Ga", 0.1667, 0.6667, 0.1659], ["Ga", 0.3333, 1.0, 0.1659], ["Ga", 0.1667, 0.1667, 0.1659], ["Ga", 0.3333, 0.5, 0.1659], ["Ga", 0.5, 0.8333, 0.1659], ["Ga", 0.5, 0.3333, 0.1659], ["Ga", 0.6667, 0.6667, 0.1659], ["Ga", 0.8333, 1.0, 0.1659], ["Ga", 0.6667, 0.1667, 0.1659], ["Ga", 0.8333, 0.5, 0.1659], ["Ga", 0.0, 0.8333, 0.1659], ["Ga", 1.0, 0.3333, 0.1659], ["N", 0.0, 0.5, 0.1795], ["N", 0.1667, 0.8333, 0.1795], ["N", 0.0, 0.0, 0.1795], ["N", 0.1667, 0.3333, 0.1795], ["N", 0.3333, 0.6667, 0.1795], ["N", 0.3333, 0.1667, 0.1795], ["N", 0.5, 0.5, 0.1795], ["N", 0.6667, 0.8333, 0.1795], ["N", 0.5, 0.0, 0.1795], ["N", 0.6667, 0.3333, 0.1795], ["N", 0.8333, 0.6667, 0.1795], ["N", 0.8333, 0.1667, 0.1795], ["Ga", 0.0, 0.5, 0.2211], ["Ga", 0.1667, 0.8333, 0.2211], ["Ga", 0.0, 0.0, 0.2211], ["Ga", 0.1667, 0.3333, 0.2211], ["Ga", 0.3333, 0.6667, 0.2211], ["Ga", 0.3333, 0.1667, 0.2211], ["Ga", 0.5, 0.5, 0.2211], ["Ga", 0.6667, 0.8333, 0.2211], ["Ga", 0.5, 0.0, 0.2211], ["Ga", 0.6667, 0.3333, 0.2211], ["Ga", 0.8333, 0.6667, 0.2211], ["Ga", 0.8333, 0.1667, 0.2211], ["N", 0.1667, 0.6667, 0.2348], ["N", 0.3333, 1.0, 0.2348], ["N", 0.1667, 0.1667, 0.2348], ["N", 0.3333, 0.5, 0.2348], ["N", 0.5, 0.8333, 0.2348], ["N", 0.5, 0.3333, 0.2348], ["N", 0.6667, 0.6667, 0.2348], ["N", 0.8333, 1.0, 0.2348], ["N", 0.6667, 0.1667, 0.2348], ["N", 0.8333, 0.5, 0.2348], ["N", 0.0, 0.8333, 0.2348], ["N", 1.0, 0.3333, 0.2348], ["H", 0.3333, 1.0, 0.2565], ["H", 0.1667, 0.1667, 0.2565], ["H", 0.3333, 0.5, 0.2565], ["H", 0.5, 0.8333, 0.2565], ["H", 0.6667, 0.6667, 0.2565], ["H", 0.6667, 0.1667, 0.2565], ["H", 0.8333, 0.5, 0.2565], ["H", 0.0, 0.8333, 0.2565], ["H", 1.0, 0.3333, 0.2565], ["O", 0.5055, 0.1587, 0.905], ["O", 0.9282, 0.8724, 0.7425], ["Sc", 0.3992, 0.0172, 0.8656], ["O", 0.7049, 0.2249, 0.7421], ["N", 0.1622, 0.1631, 0.7438], ["Sc", 0.7486, 0.8198, 0.7686], ["Sc", 0.2283, 0.1888, 0.8778], ["O", 0.3805, 0.1762, 0.964], ["N", 0.3326, 0.6744, 0.6385], ["O", 0.4764, 0.6627, 0.6888], ["Sc", 0.0384, 0.9405, 0.9246], ["N", 0.5768, 0.0428, 0.8436], ["O", 0.4005, 0.8649, 0.8944], ["N", 0.6143, 0.5856, 0.8716], ["Sc", 0.3374, 0.2043, 0.7157], ["Sc", 0.3513, 0.0226, 0.9368], ["La", 0.7079, 0.2439, 0.9335], ["Sc", 0.4988, 0.3425, 0.6602], ["O", 0.0451, 0.6171, 0.8976], ["O", 0.0017, 0.0125, 0.6374], ["O", 0.1583, 0.3353, 0.6377], ["O", 0.8687, 0.2078, 0.9083], ["O", 0.3439, 0.5555, 0.745], ["O", 0.3859, 0.3707, 0.9023], ["O", 0.9383, 0.185, 0.833], ["N", 0.4991, 0.1764, 0.691], ["Sc", 0.6614, 0.172, 0.6613], ["N", 0.3448, 0.3447, 0.6873], ["Sc", 0.3968, 0.5225, 0.872], ["N", 0.7221, 0.4107, 0.8546], ["Sc", 0.015, 0.0274, 0.7127], ["N", 0.0037, 0.0392, 0.8802], ["Sc", 0.8398, 0.6801, 0.7154], ["O", 0.173, 0.0319, 0.6887], ["Sc", 0.331, 0.0007, 0.6647], ["N", 0.6653, 0.8422, 0.6389], ["Sc", 0.0859, 0.997, 0.7736], ["O", 0.1718, 0.3327, 0.9572], ["O", 0.3333, 0.1711, 0.6383], ["Sc", 0.3075, 0.652, 0.7115], ["O", 0.6387, 0.8319, 0.9046], ["Sc", 0.8754, 0.1178, 0.8725], ["O", 0.2321, 0.1041, 0.9164], ["Sc", 0.7027, 0.5651, 0.8303], ["Sc", 0.6719, 0.6756, 0.6573], ["Sc", 0.198, 0.5258, 0.9381], ["N", 0.6101, 0.8919, 0.7746], ["Sc", 0.971, 0.9763, 0.8339], ["N", 0.1683, 0.5113, 0.6871], ["O", 0.6589, 0.3332, 0.6372], ["Sc", 0.3277, 0.2952, 0.9417], ["O", 0.8256, 0.177, 0.9652], ["O", 0.0329, 0.383, 0.7764], ["Sc", 0.6195, 0.2523, 0.8267], ["Sc", 0.7294, 0.0449, 0.8108], ["O", 0.3491, 0.8384, 0.6919], ["O", 0.6643, 0.6503, 0.7406], ["O", 0.1564, 0.0862, 0.8141], ["O", 0.487, 0.4602, 0.962], ["Sc", 0.3213, 0.5047, 0.659], ["O", 0.999, 0.1594, 0.6847], ["N", 0.995, 0.4977, 0.6392], ["O", 0.8146, 0.5191, 0.7956], ["Sc", 0.5559, 0.348, 0.8832], ["Sc", 0.9936, 0.3468, 0.6656], ["Sc", 0.9895, 0.6523, 0.939], ["La", 0.571, 0.0077, 0.7301], ["Sc", 0.1587, 0.6677, 0.659], ["O", 0.2473, 0.3493, 0.8502], ["N", 0.3977, 0.2008, 0.854], ["N", 0.8899, 0.7472, 0.8439], ["N", 0.1759, 0.8506, 0.6401], ["O", 0.4191, 0.6892, 0.8461], ["N", 0.5146, 0.0045, 0.9555], ["Sc", 0.3332, 0.2717, 0.8182], ["Sc", 0.5538, 0.8665, 0.8658], ["O", 0.8296, 0.1718, 0.6389], ["O", 0.1176, 0.546, 0.8359], ["O", 0.7224, 0.4567, 0.9139], ["N", 0.0146, 0.4996, 0.9568], ["O", 0.2708, 0.4013, 0.7954], ["Sc", 0.1861, 0.3592, 0.7563], ["Sc", 0.1688, 0.1808, 0.659], ["O", 0.8922, 0.9601, 0.7947], ["N", 0.6654, 0.5178, 0.6882], ["O", 0.8127, 0.3384, 0.6844], ["O", 0.1526, 0.8646, 0.7785], ["Sc", 0.9973, 0.8345, 0.6573], ["N", 0.151, 0.8516, 0.9521], ["Sc", 0.9693, 0.1794, 0.942], ["O", 0.8826, 0.7461, 0.9082], ["Sc", 0.0978, 0.3722, 0.8202], ["O", 0.5337, 0.3582, 0.8038], ["O", 0.495, 0.0077, 0.6391], ["O", 0.2278, 0.8405, 0.8505], ["La", 0.6516, 0.6192, 0.9314], ["O", 0.8508, 0.8504, 0.6862], ["O", 0.6665, 0.0105, 0.6865], ["Sc", 0.8455, 0.3734, 0.7704], ["Sc", 0.6467, 0.4944, 0.7694], ["Sc", 0.4972, 0.8347, 0.6594], ["O", 0.7505, 0.9266, 0.8488], ["Sc", 0.5055, 0.5202, 0.7137], ["Sc", 0.4872, 0.8362, 0.9312], ["O", 0.8057, 0.5062, 0.7409], ["N", 0.8302, 0.6739, 0.6366], ["O", 0.7432, 0.2239, 0.7993], ["O", 0.9791, 0.6789, 0.6859], ["La", 0.057, 0.7138, 0.8134], ["Sc", 0.6734, 0.3482, 0.7136], ["Sc", 0.8608, 0.5741, 0.8808], ["Sc", 0.7828, 0.7933, 0.8761], ["La", 0.4342, 0.6708, 0.7943], ["O", 0.2788, 0.5636, 0.8981], ["Sc", 0.2152, 0.6759, 0.8718], ["Sc", 0.8256, 0.0033, 0.6605], ["N", 0.3733, 0.6714, 0.9574], ["Sc", 0.8342, 0.5116, 0.6584], ["O", 0.8238, 0.6452, 0.9622], ["O", 0.504, 0.3606, 0.7388], ["O", 0.4975, 0.505, 0.637], ["O", 0.6293, 0.6451, 0.7961], ["N", 0.9709, 0.0099, 0.9564]]}, "structure_after_r2scan": {"lattice_angstrom": [[9.567, 5.524, 0.0], [-9.567, 5.524, 0.0], [0.0, 0.0, 46.976]], "sites_fractional": [["Ga", 0.0, 0.5018, 0.599], ["Ga", 0.1674, 0.8349, 0.5993], ["Ga", 0.999, 0.0005, 0.5966], ["Ga", 0.1645, 0.3356, 0.5967], ["Ga", 0.3319, 0.6697, 0.5982], ["Ga", 0.3331, 0.1664, 0.5973], ["Ga", 0.5, 0.5034, 0.5963], ["Ga", 0.6651, 0.8343, 0.5983], ["Ga", 0.4976, 0.9997, 0.5976], ["Ga", 0.6673, 0.3358, 0.5966], ["Ga", 0.833, 0.6687, 0.5969], ["Ga", 0.8339, 0.1688, 0.5978], ["N", 0.1651, 0.6684, 0.5838], ["N", 0.3337, 0.0018, 0.5839], ["N", 0.1674, 0.1689, 0.5842], ["N", 0.3319, 0.501, 0.5838], ["N", 0.4998, 0.836, 0.5837], ["N", 0.4989, 0.3344, 0.584], ["N", 0.6653, 0.6687, 0.5831], ["N", 0.8332, 0.0024, 0.584], ["N", 0.6659, 0.167, 0.5845], ["N", 0.833, 0.5005, 0.5834], ["N", 0.0019, 0.8363, 0.5836], ["N", 0.9985, 0.334, 0.5838], ["Ga", 0.1663, 0.667, 0.5427], ["Ga", 0.333, 0.9995, 0.5424], ["Ga", 0.1668, 0.167, 0.5422], ["Ga", 0.3331, 0.5007, 0.5422], ["Ga", 0.4999, 0.8335, 0.5424], ["Ga", 0.4999, 0.3335, 0.5421], ["Ga", 0.6668, 0.6674, 0.542], ["Ga", 0.833, 0.0001, 0.5424], ["Ga", 0.6665, 0.1663, 0.5424], ["Ga", 0.834, 0.5004, 0.5422], ["Ga", 0.0008, 0.8336, 0.5423], ["Ga", 0.9996, 0.3339, 0.5423], ["N", 0.0, 0.5, 0.5284], ["N", 0.1667, 0.8333, 0.5284], ["N", 0.0, 0.0, 0.5284], ["N", 0.1667, 0.3333, 0.5284], ["N", 0.3333, 0.6667, 0.5284], ["N", 0.3333, 0.1667, 0.5284], ["N", 0.5, 0.5, 0.5284], ["N", 0.6667, 0.8333, 0.5284], ["N", 0.5, 0.0, 0.5284], ["N", 0.6667, 0.3333, 0.5284], ["N", 0.8333, 0.6667, 0.5284], ["N", 0.8333, 0.1667, 0.5284], ["Ga", 0.0, 0.5, 0.4867], ["Ga", 0.1667, 0.8333, 0.4867], ["Ga", 0.0, 0.0, 0.4867], ["Ga", 0.1667, 0.3333, 0.4867], ["Ga", 0.3333, 0.6667, 0.4867], ["Ga", 0.3333, 0.1667, 0.4867], ["Ga", 0.5, 0.5, 0.4867], ["Ga", 0.6667, 0.8333, 0.4867], ["Ga", 0.5, 0.0, 0.4867], ["Ga", 0.6667, 0.3333, 0.4867], ["Ga", 0.8333, 0.6667, 0.4867], ["Ga", 0.8333, 0.1667, 0.4867], ["N", 0.1667, 0.6667, 0.4731], ["N", 0.3333, 1.0, 0.4731], ["N", 0.1667, 0.1667, 0.4731], ["N", 0.3333, 0.5, 0.4731], ["N", 0.5, 0.8333, 0.4731], ["N", 0.5, 0.3333, 0.4731], ["N", 0.6667, 0.6667, 0.4731], ["N", 0.8333, 1.0, 0.4731], ["N", 0.6667, 0.1667, 0.4731], ["N", 0.8333, 0.5, 0.4731], ["N", 0.0, 0.8333, 0.4731], ["N", 1.0, 0.3333, 0.4731], ["Ga", 0.1667, 0.6667, 0.4314], ["Ga", 0.3333, 1.0, 0.4314], ["Ga", 0.1667, 0.1667, 0.4314], ["Ga", 0.3333, 0.5, 0.4314], ["Ga", 0.5, 0.8333, 0.4314], ["Ga", 0.5, 0.3333, 0.4314], ["Ga", 0.6667, 0.6667, 0.4314], ["Ga", 0.8333, 1.0, 0.4314], ["Ga", 0.6667, 0.1667, 0.4314], ["Ga", 0.8333, 0.5, 0.4314], ["Ga", 0.0, 0.8333, 0.4314], ["Ga", 1.0, 0.3333, 0.4314], ["N", 0.0, 0.5, 0.4178], ["N", 0.1667, 0.8333, 0.4178], ["N", 0.0, 0.0, 0.4178], ["N", 0.1667, 0.3333, 0.4178], ["N", 0.3333, 0.6667, 0.4178], ["N", 0.3333, 0.1667, 0.4178], ["N", 0.5, 0.5, 0.4178], ["N", 0.6667, 0.8333, 0.4178], ["N", 0.5, 0.0, 0.4178], ["N", 0.6667, 0.3333, 0.4178], ["N", 0.8333, 0.6667, 0.4178], ["N", 0.8333, 0.1667, 0.4178], ["Ga", 0.0, 0.5, 0.3761], ["Ga", 0.1667, 0.8333, 0.3761], ["Ga", 0.0, 0.0, 0.3761], ["Ga", 0.1667, 0.3333, 0.3761], ["Ga", 0.3333, 0.6667, 0.3761], ["Ga", 0.3333, 0.1667, 0.3761], ["Ga", 0.5, 0.5, 0.3761], ["Ga", 0.6667, 0.8333, 0.3761], ["Ga", 0.5, 0.0, 0.3761], ["Ga", 0.6667, 0.3333, 0.3761], ["Ga", 0.8333, 0.6667, 0.3761], ["Ga", 0.8333, 0.1667, 0.3761], ["N", 0.1667, 0.6667, 0.3625], ["N", 0.3333, 1.0, 0.3625], ["N", 0.1667, 0.1667, 0.3625], ["N", 0.3333, 0.5, 0.3625], ["N", 0.5, 0.8333, 0.3625], ["N", 0.5, 0.3333, 0.3625], ["N", 0.6667, 0.6667, 0.3625], ["N", 0.8333, 1.0, 0.3625], ["N", 0.6667, 0.1667, 0.3625], ["N", 0.8333, 0.5, 0.3625], ["N", 0.0, 0.8333, 0.3625], ["N", 1.0, 0.3333, 0.3625], ["H", 0.3333, 1.0, 0.3408], ["H", 0.1667, 0.1667, 0.3408], ["H", 0.3333, 0.5, 0.3408], ["H", 0.5, 0.8333, 0.3408], ["H", 0.6667, 0.6667, 0.3408], ["H", 0.6667, 0.1667, 0.3408], ["H", 0.8333, 0.5, 0.3408], ["H", 0.0, 0.8333, 0.3408], ["H", 1.0, 0.3333, 0.3408], ["Ga", 0.0062, 0.4985, 0.9964], ["Ga", 0.164, 0.8326, 0.9932], ["Ga", 0.9973, 0.9962, 0.9955], ["Ga", 0.1676, 0.3321, 0.9996], ["Ga", 0.337, 0.6682, 0.9966], ["Ga", 0.3376, 0.1608, 0.002], ["Ga", 0.4943, 0.4938, 0.0001], ["Ga", 0.6668, 0.8337, 0.0071], ["Ga", 0.5002, 0.9967, 0.9953], ["Ga", 0.6679, 0.3346, 0.009], ["Ga", 0.836, 0.6652, 0.0001], ["Ga", 0.8328, 0.1666, 0.0031], ["N", 0.1696, 0.6697, 0.0115], ["N", 0.3328, 0.9916, 0.0125], ["N", 0.1678, 0.1641, 0.012], ["N", 0.3318, 0.4983, 0.0133], ["N", 0.5003, 0.8343, 0.0136], ["N", 0.5, 0.333, 0.0156], ["N", 0.6645, 0.6629, 0.0129], ["N", 0.8352, 0.9993, 0.0145], ["N", 0.6623, 0.1634, 0.0142], ["N", 0.8386, 0.4995, 0.0141], ["N", 0.0008, 0.8343, 0.0122], ["N", 0.0036, 0.333, 0.0139], ["Ga", 0.1675, 0.6686, 0.0531], ["Ga", 0.3322, 0.9964, 0.054], ["Ga", 0.1659, 0.1662, 0.0543], ["Ga", 0.3321, 0.5003, 0.0547], ["Ga", 0.4972, 0.8332, 0.0553], ["Ga", 0.4979, 0.3331, 0.0568], ["Ga", 0.6665, 0.6647, 0.0556], ["Ga", 0.836, 0.0009, 0.056], ["Ga", 0.6648, 0.1633, 0.056], ["Ga", 0.8374, 0.5023, 0.0559], ["Ga", 0.0026, 0.8351, 0.0537], ["Ga", 0.0021, 0.3355, 0.0551], ["N", 0.0, 0.5, 0.0689], ["N", 0.1667, 0.8333, 0.0689], ["N", 0.0, 0.0, 0.0689], ["N", 0.1667, 0.3333, 0.0689], ["N", 0.3333, 0.6667, 0.0689], ["N", 0.3333, 0.1667, 0.0689], ["N", 0.5, 0.5, 0.0689], ["N", 0.6667, 0.8333, 0.0689], ["N", 0.5, 0.0, 0.0689], ["N", 0.6667, 0.3333, 0.0689], ["N", 0.8333, 0.6667, 0.0689], ["N", 0.8333, 0.1667, 0.0689], ["Ga", 0.0, 0.5, 0.1106], ["Ga", 0.1667, 0.8333, 0.1106], ["Ga", 0.0, 0.0, 0.1106], ["Ga", 0.1667, 0.3333, 0.1106], ["Ga", 0.3333, 0.6667, 0.1106], ["Ga", 0.3333, 0.1667, 0.1106], ["Ga", 0.5, 0.5, 0.1106], ["Ga", 0.6667, 0.8333, 0.1106], ["Ga", 0.5, 0.0, 0.1106], ["Ga", 0.6667, 0.3333, 0.1106], ["Ga", 0.8333, 0.6667, 0.1106], ["Ga", 0.8333, 0.1667, 0.1106], ["N", 0.1667, 0.6667, 0.1242], ["N", 0.3333, 1.0, 0.1242], ["N", 0.1667, 0.1667, 0.1242], ["N", 0.3333, 0.5, 0.1242], ["N", 0.5, 0.8333, 0.1242], ["N", 0.5, 0.3333, 0.1242], ["N", 0.6667, 0.6667, 0.1242], ["N", 0.8333, 1.0, 0.1242], ["N", 0.6667, 0.1667, 0.1242], ["N", 0.8333, 0.5, 0.1242], ["N", 0.0, 0.8333, 0.1242], ["N", 1.0, 0.3333, 0.1242], ["Ga", 0.1667, 0.6667, 0.1659], ["Ga", 0.3333, 1.0, 0.1659], ["Ga", 0.1667, 0.1667, 0.1659], ["Ga", 0.3333, 0.5, 0.1659], ["Ga", 0.5, 0.8333, 0.1659], ["Ga", 0.5, 0.3333, 0.1659], ["Ga", 0.6667, 0.6667, 0.1659], ["Ga", 0.8333, 1.0, 0.1659], ["Ga", 0.6667, 0.1667, 0.1659], ["Ga", 0.8333, 0.5, 0.1659], ["Ga", 0.0, 0.8333, 0.1659], ["Ga", 1.0, 0.3333, 0.1659], ["N", 0.0, 0.5, 0.1795], ["N", 0.1667, 0.8333, 0.1795], ["N", 0.0, 0.0, 0.1795], ["N", 0.1667, 0.3333, 0.1795], ["N", 0.3333, 0.6667, 0.1795], ["N", 0.3333, 0.1667, 0.1795], ["N", 0.5, 0.5, 0.1795], ["N", 0.6667, 0.8333, 0.1795], ["N", 0.5, 0.0, 0.1795], ["N", 0.6667, 0.3333, 0.1795], ["N", 0.8333, 0.6667, 0.1795], ["N", 0.8333, 0.1667, 0.1795], ["Ga", 0.0, 0.5, 0.2211], ["Ga", 0.1667, 0.8333, 0.2211], ["Ga", 0.0, 0.0, 0.2211], ["Ga", 0.1667, 0.3333, 0.2211], ["Ga", 0.3333, 0.6667, 0.2211], ["Ga", 0.3333, 0.1667, 0.2211], ["Ga", 0.5, 0.5, 0.2211], ["Ga", 0.6667, 0.8333, 0.2211], ["Ga", 0.5, 0.0, 0.2211], ["Ga", 0.6667, 0.3333, 0.2211], ["Ga", 0.8333, 0.6667, 0.2211], ["Ga", 0.8333, 0.1667, 0.2211], ["N", 0.1667, 0.6667, 0.2348], ["N", 0.3333, 1.0, 0.2348], ["N", 0.1667, 0.1667, 0.2348], ["N", 0.3333, 0.5, 0.2348], ["N", 0.5, 0.8333, 0.2348], ["N", 0.5, 0.3333, 0.2348], ["N", 0.6667, 0.6667, 0.2348], ["N", 0.8333, 1.0, 0.2348], ["N", 0.6667, 0.1667, 0.2348], ["N", 0.8333, 0.5, 0.2348], ["N", 0.0, 0.8333, 0.2348], ["N", 1.0, 0.3333, 0.2348], ["H", 0.3333, 1.0, 0.2565], ["H", 0.1667, 0.1667, 0.2565], ["H", 0.3333, 0.5, 0.2565], ["H", 0.5, 0.8333, 0.2565], ["H", 0.6667, 0.6667, 0.2565], ["H", 0.6667, 0.1667, 0.2565], ["H", 0.8333, 0.5, 0.2565], ["H", 0.0, 0.8333, 0.2565], ["H", 1.0, 0.3333, 0.2565], ["O", 0.5021, 0.1486, 0.9047], ["O", 0.9203, 0.8692, 0.742], ["Sc", 0.3995, 0.009, 0.8656], ["O", 0.7104, 0.2217, 0.7413], ["N", 0.1606, 0.1571, 0.7432], ["Sc", 0.7426, 0.8093, 0.7688], ["Sc", 0.2287, 0.1809, 0.8776], ["O", 0.379, 0.1704, 0.9638], ["N", 0.3329, 0.6718, 0.638], ["O", 0.4764, 0.6577, 0.6881], ["Sc", 0.0368, 0.9337, 0.9246], ["N", 0.5756, 0.0327, 0.8433], ["O", 0.4, 0.8557, 0.8943], ["N", 0.6143, 0.5736, 0.8715], ["Sc", 0.3376, 0.1986, 0.7156], ["Sc", 0.3494, 0.0161, 0.9369], ["La", 0.705, 0.2346, 0.9321], ["Sc", 0.5004, 0.3402, 0.6598], ["O", 0.0446, 0.6089, 0.8972], ["O", 0.0027, 0.0102, 0.6369], ["O", 0.1604, 0.333, 0.6374], ["O", 0.867, 0.1977, 0.9079], ["O", 0.3429, 0.5468, 0.7441], ["O", 0.3858, 0.3627, 0.9022], ["O", 0.9385, 0.1767, 0.8327], ["N", 0.5008, 0.1734, 0.6901], ["Sc", 0.6622, 0.1688, 0.6608], ["N", 0.3446, 0.3396, 0.6868], ["Sc", 0.3963, 0.5139, 0.8724], ["N", 0.723, 0.4011, 0.8543], ["Sc", 0.0143, 0.0235, 0.7124], ["N", 0.0039, 0.0308, 0.8799], ["Sc", 0.8396, 0.6755, 0.7158], ["O", 0.1725, 0.0276, 0.6882], ["Sc", 0.3316, 0.9973, 0.6647], ["N", 0.6654, 0.8392, 0.6384], ["Sc", 0.0756, 0.9904, 0.7736], ["O", 0.1697, 0.3286, 0.9569], ["O", 0.3341, 0.1693, 0.6379], ["Sc", 0.3097, 0.6485, 0.7113], ["O", 0.6328, 0.8151, 0.9049], ["Sc", 0.8759, 0.1097, 0.8719], ["O", 0.231, 0.0961, 0.9162], ["Sc", 0.7013, 0.556, 0.83], ["Sc", 0.6731, 0.6741, 0.6578], ["Sc", 0.1968, 0.5205, 0.9381], ["N", 0.605, 0.8824, 0.7744], ["Sc", 0.9689, 0.9663, 0.8338], ["N", 0.17, 0.5096, 0.6867], ["O", 0.6602, 0.331, 0.6368], ["Sc", 0.3235, 0.2867, 0.9415], ["O", 0.8262, 0.1744, 0.9649], ["O", 0.0341, 0.3766, 0.7766], ["Sc", 0.619, 0.2425, 0.8263], ["Sc", 0.7277, 0.0348, 0.8107], ["O", 0.3491, 0.8341, 0.6912], ["O", 0.6625, 0.6414, 0.7407], ["O", 0.1524, 0.0794, 0.8137], ["O", 0.4812, 0.4536, 0.9618], ["Sc", 0.323, 0.5022, 0.6586], ["O", 0.9991, 0.1565, 0.6845], ["N", 0.9964, 0.4948, 0.6389], ["O", 0.8132, 0.5096, 0.7956], ["Sc", 0.556, 0.3412, 0.8827], ["Sc", 0.9941, 0.3433, 0.6661], ["Sc", 0.9859, 0.6448, 0.9384], ["La", 0.5752, 0.0038, 0.7295], ["Sc", 0.1591, 0.6652, 0.6588], ["O", 0.2491, 0.3421, 0.8498], ["N", 0.3971, 0.1911, 0.8536], ["N", 0.8869, 0.7376, 0.8436], ["N", 0.1763, 0.848, 0.6396], ["O", 0.419, 0.68, 0.8467], ["N", 0.5133, 0.998, 0.9552], ["Sc", 0.3321, 0.2622, 0.8179], ["Sc", 0.5533, 0.8579, 0.8659], ["O", 0.831, 0.1696, 0.6384], ["O", 0.1249, 0.5408, 0.8352], ["O", 0.7213, 0.4477, 0.9138], ["N", 0.0153, 0.4961, 0.9568], ["O", 0.2729, 0.3939, 0.7951], ["Sc", 0.1861, 0.3532, 0.7564], ["Sc", 0.1699, 0.1782, 0.6591], ["O", 0.8852, 0.953, 0.795], ["N", 0.666, 0.5141, 0.6878], ["O", 0.8131, 0.3355, 0.6839], ["O", 0.1291, 0.8487, 0.778], ["Sc", 0.9981, 0.8323, 0.6574], ["N", 0.148, 0.8457, 0.9518], ["Sc", 0.968, 0.1749, 0.9417], ["O", 0.8825, 0.7384, 0.9079], ["Sc", 0.0997, 0.3632, 0.8201], ["O", 0.5321, 0.3467, 0.8032], ["O", 0.4954, 0.0046, 0.6386], ["O", 0.2297, 0.8326, 0.8504], ["La", 0.6469, 0.6086, 0.9309], ["O", 0.8496, 0.8464, 0.6854], ["O", 0.6673, 0.0066, 0.6854], ["Sc", 0.8461, 0.3668, 0.7706], ["Sc", 0.6449, 0.4846, 0.7693], ["Sc", 0.4971, 0.8315, 0.6592], ["O", 0.7498, 0.9182, 0.8494], ["Sc", 0.5037, 0.5148, 0.7138], ["Sc", 0.4849, 0.828, 0.931], ["O", 0.8061, 0.5014, 0.7407], ["N", 0.8306, 0.6717, 0.6365], ["O", 0.7412, 0.2133, 0.7987], ["O", 0.9788, 0.6762, 0.6855], ["La", 0.055, 0.7033, 0.814], ["Sc", 0.6752, 0.3439, 0.7134], ["Sc", 0.8591, 0.5653, 0.8807], ["Sc", 0.7809, 0.7834, 0.876], ["La", 0.4298, 0.6596, 0.7951], ["O", 0.2778, 0.555, 0.8984], ["Sc", 0.2166, 0.6678, 0.8716], ["Sc", 0.8265, 0.0005, 0.6602], ["N", 0.3714, 0.666, 0.9576], ["Sc", 0.8355, 0.5095, 0.6585], ["O", 0.8221, 0.6389, 0.962], ["O", 0.5043, 0.353, 0.7382], ["O", 0.4987, 0.5028, 0.6367], ["O", 0.6268, 0.6346, 0.7962], ["N", 0.9718, 0.0067, 0.9563]]}, "definitions": "The barrier for holes is the channel's valence edge less the insulator's, and that for electrons is the insulator's conduction edge less the channel's. By our own rule, the glass's valence edge passes over one filled level for every 20 anions, which in oxides usually puts it 0.2 to 0.7 eV under the highest, and with nitrogen can put it further. Its conduction edge passes over up to as many empty levels that are spread over fewer than ten atoms.", "run_times": ["r²SCAN and HSE06 on the channel's crystal (4 atoms): 11 s on 16 vCPUs (Intel Xeon).", "melt, quench and vibrations of the glass with PET-MAD, 6 runs (106 atoms): 1,883 to 1,983 s each on 4 vCPUs (AMD EPYC).", "r²SCAN relaxation of the glass in the DFT code, 6 runs (106 atoms): 200 to 492 s each on 16 vCPUs (AMD EPYC, Intel Xeon).", "levels of the glass in the DFT code, once with HSE06 and twice with dielectric-dependent PBE0, 6 runs (106 atoms): 253 to 581 s each on 16 vCPUs (AMD EPYC, Intel Xeon).", "melt and quench of the insulator on the channel with PET-MAD, 10 runs (291 atoms): 718 to 1,603 s each on 16 vCPUs (AMD EPYC, Intel Xeon).", "r²SCAN relaxation of the stack in the DFT code, 10 runs (381 atoms): 400 to 1,155 s each on 16 vCPUs (AMD EPYC, Intel Xeon)."]}